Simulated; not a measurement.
{"formula": "CaV2O6", "space_group": "C2/c", "property": "spin–orbit splittings at the band edges", "method": {"name": "r²SCAN with spin–orbit coupling", "program": "dft", "known_error": "In our tests on 11 semiconductors with no atom heavier than tellurium, r²SCAN's split-off energies were typically 5% under the measured ones (in Carrier and Wei, arXiv:cond-mat/0403409), while its gaps are usually too narrow, and its spin splittings have had only one test against measurement (Sakano et al., arXiv:1205.3005)."}, "notes": ["The bands, and so the gap, were made self-consistent with spin–orbit coupling, with no atom moved.", "The crystal has an inversion, which with time reversal keeps every level twofold, so no band's spins are split.", "Coordinates of k are in the reciprocal axes of the conventional cell.", "The remaining notes are on the crystal's structure and ground state.", "In our tests on thirteen oxides of pentavalent V, the gap in r²SCAN was from 13% narrower than the measured one to 30% wider, and more often wider."], "values": {"r²SCAN_gap_without_the_coupling_eV": 3.52, "r²SCAN_gap_with_the_coupling_eV": 3.52, "valence_top_at": "Γ", "conduction_bottom_at": "near k = (0.25, 0, 0.44)", "valence_spin_splitting_meV": 0, "valence_spin_splitting_coefficient_α_eV_Å": 0, "conduction_spin_splitting_meV": 0, "conduction_spin_splitting_coefficient_α_eV_Å": 0}, "structure": {"cell": {"a": 10.572, "b": 9.799, "c": 5.902, "beta": 109.81}, "sites": [["Ca", "4e", 0, 0.1074, 0.25], ["V", "8f", 0.2011, 0.4204, 0.2384], ["O", "8f", 0.1311, 0.0672, 0.6533], ["O", "8f", 0.1397, 0.4968, 0.4537], ["O", "8f", 0.1551, 0.2601, 0.2099]], "relaxed_in": "r²SCAN", "starting_structure": "a calculated one from the Alexandria database"}, "ground_state": {"method": "r²SCAN", "program": "dft", "energy_above_hull_meV_per_atom": 7, "magnetic_order": "none"}, "notes_on_the_results": {"notes": ["Without the coupling, neither edge is a threefold level that lies clear of the other bands, so no split-off energy is given.", "The remaining notes are on the crystal's structure and ground state.", "The crystal lies 7 meV per atom above another structure of this formula, one from the Materials Project in space group C2/m."]}, "run_times": {"this_property": ["r²SCAN+SOC single point with band energies (18 atoms, 36 k-points, with a search for the band edges over many further k-points): 10 s on 16 vCPUs (AMD EPYC)."]}}